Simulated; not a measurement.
{"material": "amorphous Ti₆₂Ba₁₉Si₁₂Bi₇ oxide", "nominal_atomic_percent": {"Ba": 6.85, "Bi": 2.52, "O": 63.96, "Si": 4.32, "Ti": 22.34}, "how_its_cells_were_made": "The learned potential PET-MAD-S 1.6 cooled 6 melts of about 99 atoms (starting temperature 3100 to 3600 K) at 69 to 79 K/ps, with its pressure corrected to DFT's, to 45% of their starting temperature, and then to 300 K in a few ps. VASP, in r²SCAN+rVV10 without spin, then relaxed each glass's atoms and volume at 0 K. Springs kept the hot anions from pairing. So fast a quench leaves more disorder than a real glass has, and the composition may really crystallise or unmix.", "cell": "Number 4 of 6. One cell's values scatter about the glass's.", "atoms_in_the_cell": {"Ba": 7, "Bi": 2, "O": 64, "Si": 4, "Ti": 23}, "structure": {"method": "A learned potential's quench, last relaxed in r²SCAN+rVV10 by our DFT code.", "cubic_cell_side_angstrom": 11.116, "positions_angstrom": {"Ba": [[3.73, 6.12, 10.62], [4.38, 0.4, 0.18], [0.42, 4.84, 8.67], [6.27, 2.66, 4.59], [9.73, 8.0, 6.61], [7.85, 0.2, 8.4], [7.46, 4.48, 9.36]], "Bi": [[0.09, 10.37, 1.45], [2.37, 3.16, 2.12]], "O": [[9.3, 9.08, 2.27], [6.36, 2.65, 1.85], [5.6, 7.77, 0.1], [4.46, 4.16, 2.85], [5.99, 4.37, 7.15], [4.44, 2.3, 7.83], [1.74, 2.16, 4.08], [4.98, 6.76, 2.56], [1.38, 10.66, 10.71], [5.91, 5.06, 0.69], [8.82, 0.29, 3.54], [5.53, 8.32, 5.21], [2.43, 2.34, 9.45], [11.06, 4.53, 5.9], [2.29, 0.31, 6.15], [0.46, 0.59, 8.36], [8.67, 7.45, 4.28], [2.11, 3.1, 6.94], [4.07, 3.19, 0.51], [10.61, 10.51, 6.15], [10.83, 2.67, 10.02], [8.3, 1.68, 6.06], [8.05, 9.99, 5.98], [3.24, 8.8, 9.95], [4.21, 1.41, 5.12], [3.26, 4.72, 8.63], [9.73, 6.6, 8.76], [9.41, 1.07, 0.78], [7.85, 6.87, 10.95], [10.28, 5.84, 0.13], [9.29, 3.62, 7.77], [5.64, 11.03, 6.77], [5.82, 5.41, 4.67], [8.65, 3.56, 0.58], [5.67, 9.65, 9.28], [10.7, 8.73, 10.94], [3.47, 1.21, 2.46], [6.23, 10.55, 3.77], [3.13, 7.5, 3.85], [6.96, 1.86, 10.24], [3.6, 9.81, 4.38], [11.03, 8.38, 4.22], [8.3, 8.82, 9.32], [3.44, 10.9, 8.44], [4.06, 8.52, 7.47], [0.81, 8.99, 8.25], [1.93, 5.63, 1.45], [4.12, 9.49, 1.77], [0.96, 1.71, 0.87], [1.33, 10.63, 3.43], [2.46, 4.7, 4.43], [6.02, 6.77, 8.59], [1.82, 8.75, 5.82], [3.93, 6.32, 5.93], [6.75, 8.5, 2.4], [1.34, 7.04, 10.36], [1.23, 8.44, 1.93], [7.07, 11.11, 1.18], [10.63, 3.85, 2.1], [8.42, 4.3, 4.82], [10.39, 6.59, 2.45], [10.67, 2.05, 5.32], [7.51, 6.46, 6.3], [7.83, 5.74, 2.46]], "Si": [[9.83, 7.88, 3.26], [5.24, 3.79, 1.44], [3.16, 3.21, 8.23], [4.12, 9.47, 8.77]], "Ti": [[6.63, 8.02, 9.73], [3.58, 8.19, 5.76], [7.67, 10.19, 2.58], [7.62, 1.81, 0.71], [1.03, 1.32, 9.9], [1.33, 8.86, 9.93], [9.42, 7.53, 10.2], [4.02, 0.81, 6.86], [9.39, 5.08, 1.58], [6.48, 6.83, 1.45], [1.68, 8.89, 3.83], [9.51, 3.39, 6.07], [4.83, 8.74, 3.08], [10.42, 2.57, 0.7], [2.88, 0.62, 4.03], [9.5, 0.61, 5.21], [1.35, 3.49, 5.33], [6.36, 9.92, 5.49], [1.03, 10.49, 7.06], [7.62, 5.9, 4.55], [3.97, 5.75, 4.04], [0.73, 6.79, 1.05], [5.74, 5.99, 6.75]]}}, "density": {"method": "The volume that VASP's r²SCAN+rVV10 gave after the learned potential's quench.", "known_error": "It was 4% from the measured density (root mean square) in 45 oxide glasses and dense films.", "g_per_cm3": 4.37}, "thermal_conductivity": {"method": "Calculated by the harmonic theory of Allen and Feldman, in r²SCAN+rVV10 without spin, by our plane-wave PAW DFT code. That relaxed the cell's atoms again at its volume, to 0.003 eV/Å, and found its force constants by perturbation theory, at 500 eV and Γ. They were interpolated to 4×4×4 wavevectors, with the long-ranged forces of the Born charges. A mode's diffusivity sums its couplings to the others by the heat flux, and we gave that sum's delta function a Gaussian's standard deviation of 1.1 meV, which is four spacings of the lower half of the modes. The modes have Bose–Einstein statistics, and the structure is frozen at every temperature. Anharmonicity, the long free paths of sound waves, any electrons' heat and a film's interfaces are left out.", "known_error": "It usually reads low, and it failed its check on films. For about 55 bulk oxide glasses at room temperature, it gave a median 0.8 of the measured value, and 0.65 to 1.1 for eight in ten. About a quarter of those were measured as diffusivities, which we multiplied by our own heat capacities. For 19 oxide and nitride films the median was 0.8 too, but that range was 0.5 to 1.6, and it predicted the changes between one laboratory's films no better than assuming none. In–Zn and In–Ga–Zn oxides read 0.45 to 0.75, and no oxide of Hf or Zr could be checked. Other temperatures are nearly unchecked, and the cold values can be much lower still, as Si₃N₄'s was at 100 K.", "at_300_k_w_per_m_k": 0.752, "along_x_y_and_z_at_300_k_w_per_m_k": [0.821, 0.73, 0.706], "by_temperature_w_per_m_k": {"100 K": 0.368, "150 K": 0.514, "200 K": 0.62, "250 K": 0.697, "300 K": 0.752, "400 K": 0.823, "500 K": 0.864, "600 K": 0.888}}, "dielectric_response": {"method": "Perturbation theory in r²SCAN+rVV10 by our DFT code, on a shifted 2×2×2 mesh, with the ions' part from the harmonic modes at Γ. One soft mode can dominate that part in a cell.", "known_error": "These weren't themselves checked against measurements. In 356 oxide cells both constants were a median 2% above those of a method in VASP, whose static constant erred by about 25% against measured oxides. That one was 1.6 to 1.8 times too high for five of nine films with much La or Zr, and only 0.4 to 0.6 of the four highest measured constants, those of Nb₂O₅, SrTa₂O₆, LaLuO₃ and a bismuth borate.", "electronic_dielectric_constant": 4.25, "static_dielectric_constant": 19.2, "mean_born_charges_e": {"Ba": 2.89, "Bi": 4.65, "O": -2.34, "Si": 3.72, "Ti": 4.58}}, "run_times": ["r²SCAN+rVV10 relaxation, perturbation theory with a field and Allen–Feldman sums in our DFT code (100 atoms): 618 s on 16 vCPUs (AMD EPYC)."]}